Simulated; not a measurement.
{"step": "Ru(cod)(CO)3* → Ru(cyclo[CCH2CH2CHCHCH2CH2CH])(CO)3* + H*", "covered_by": "NH*, 12 in the cell, or 7.5 a nm²", "abbreviations": {"cod": "1,5-cyclooctadiene, C8H12"}, "face": "Ru(0001)", "about": "Part of a network of reactions for the thermal atomic layer deposition of Ru on itself. The slab was cut from the crystal at rev-vdW-DF2's lattice (a = 2.711, c = 4.276 Å), and is 6.4 Å thick, with its lowest 50% of atoms held. In rev-vdW-DF2's tests of this slab with Cl, CO and an adatom, a finer k-mesh than the energies' moved an energy of adsorption by up to 0.01 eV (0.5%), a wider cell (where the site was the same) by 0.01 eV (0.6%), and more held layers by 0.07 eV (3.3%), where the percentages are of those energies' mean size.", "method": "Plane-wave PAW DFT in our DFT code. rev-vdW-DF2 made the structures and vibrations, from starts that learned potentials proposed, and r²SCAN+rVV10, optB88-vdW and RPBE are single points on those structures. optB88-vdW is close kin to rev-vdW-DF2, so their agreement shows little. RPBE has no dispersion, so it binds large fragments too weakly, to the slab and to each other. A star marks what is adsorbed. Energies are electronic, with no zero-point energy unless they say so. PET-MAD ran with D3 dispersion. The slab is Ru100, with its lowest 50 atoms held, in a cell of 1.59 nm² by 25 Å, with a dipole correction. Its k-mesh is 2×2 shifted for structures and 3×3 shifted for energies, which are extrapolated from a Gaussian smearing of 0.2 eV. Each energy had a search for lower electronic states. rev-vdW-DF2's also tested for a magnet, and the other methods have spin only where it found one. In a bond or a structure the slab's atoms are marked (s) and the layer's (l), and z is from the slab's highest atom under the layer alone. Atoms count as bonded within 1.22 times the sum of their covalent radii plus 0.1 Å, and hollows of different stacking aren't told apart. Wavenumbers are with the slab held still, so by the reduced mass the stretch of a bond to one of its atoms is too low, by up to about half where that atom is much the lighter. The layer is held still too, so the stretch of a heavy atom's bond to one of its light atoms can be several times too low. The layer's copies are spectators, and whatever the equation names is added to them. Every structure has that same count, which stay whole on the slab but are arranged anew, and its energy is taken against the layer alone, as its own search arranged it, which needn't be the lowest way. What is added can squeeze the spectators into the rest of a small cell, which can cost more than on a wide face at this coverage. Only a metal atom that is added, bare or in a complex, may bond to spectators, and not if one of its ligands is their like. Any other bond to one counts as another species, and so as another step. Whether such a layer would form, or last at a process's temperature, isn't tested here. Each reactant and product is at its lowest found, in a cell of its own with the whole layer. But Ru(cod)(CO)3* was sought by landing the free molecule, so a lower form may lie behind a barrier. A path may pass through such a form, and the values still count from the given one.", "the_layer_alone_in_rev-vdW-DF2": {"copies_by_their_bonds": {"N to 3 Ru": 12}}, "search": "The learned potential PET-MAD began 18 scans and 40 guesses with the bonds half made, tried tops in 80 further arrangements of the spectators, and refined the lowest. DFT tried 2 of its lowest paths, and a lower one may exist. Moves between sites, of the spectators too, are taken to be faster than the step.", "known_errors": ["Against 15 barriers of small molecules on Ru, Rh, Ir and NiAl, derived from measurements (three are those of functionals that match molecular beams, one of them RPBE), the mean absolute error was 0.41 eV (46% of the mean size) in rev-vdW-DF2, 0.50 (55%) in r²SCAN+rVV10, 0.35 (39%) in optB88-vdW and 0.16 (18%) in RPBE. On average rev-vdW-DF2 put the 7 from the gas 0.56 eV (77%) too low, the 5 splittings on the surface 0.29 eV (31%) too low and the 3 recombinations 0.28 eV (22%) too high. In rev-vdW-DF2, 29 differences between them of over 0.2 eV (0.87 on average) were 58% off, and 86% had the right sign. So rev-vdW-DF2 missed our pass mark (0.2 eV and 25%, with differences under 50% off and 85% right in sign). RPBE met it. Trends between faces are barely tested. No measured case had a halogen, a precursor or a large ligand, or was on Mo or a silicide.", "In all 26 whole reactions that were checked against tabulated enthalpies (of metal halides, carbonyls and RuO₄), all four methods put the way from the gaseous precursor to the film too far uphill, by a mean 1.6 to 1.9 eV a molecule (47% to 57% of the mean size). Their spread doesn't show this error, and how it's shared among the steps is unknown.", "That check is of clean faces. Among spectators only two values were checked, water's binding among O on Ru and CO's barrier to burning among O on Rh (with 0.44 of a layer, against the measured 0.5), and the mean absolute error was 0.18 eV (20% of the mean size) in rev-vdW-DF2, 0.33 (37%) in r²SCAN+rVV10, 0.18 (21%) in optB88-vdW and 0.27 (30%) in RPBE. These are too few for a pass.", "A lower arrangement may exist. A fragment that is no step's reactant has seldom had such a start.", "Of 161 random states and tops on covered faces, a search twice as long from another seed found one lower by over 0.1 eV for 29 (18%), by 1.12 eV at most, and only a higher one for 25. It found one for 1 of the 2 that had none.", "In 14 random cases with no spin in the narrower cells, VASP's r²SCAN+rVV10 gave the saddles' heights over their two ends within 0.008 eV of this program's on average (1.0% of their mean size), and 0.04 eV at worst."], "outcome": "The top is a saddle that was converged on DFT's forces, with a negative curvature along its mode. DFT relaxations from its two sides gave the structures before and after it. Those could stop at 0.05 eV/Å, so either may be a shelf and no true minimum.", "top_above_the_reactants_eV": {"covered": {"rev-vdW-DF2": 1.03, "r²SCAN+rVV10": 1.06, "optB88-vdW": 1.14, "RPBE": 1.32, "range": "0.29 eV, 25% of their mean size (0.11 eV without RPBE)"}, "clean": {"rev-vdW-DF2": 0.36, "r²SCAN+rVV10": 0.35, "optB88-vdW": 0.51, "RPBE": 0.68}}, "top_above_the_free_molecule_eV": {"covered": {"rev-vdW-DF2": -2.14, "r²SCAN+rVV10": -2.84, "optB88-vdW": -1.81, "RPBE": 1.46, "range": "4.30 eV, 208% of their mean size (1.03 eV without RPBE)", "signs": "differ, but only by RPBE's"}, "clean": {"rev-vdW-DF2": -3.75, "r²SCAN+rVV10": -4.44, "optB88-vdW": -3.43, "RPBE": -0.66}}, "rise_of_the_top_from_the_clean_face_eV": {"rev-vdW-DF2": 1.61, "r²SCAN+rVV10": 1.6, "optB88-vdW": 1.62, "RPBE": 2.12, "range": "0.52 eV, 30% of their mean size (0.02 eV without RPBE)", "signs": "agree"}, "entrance": "PET-MAD pressed the molecule through the layer onto the slab and lifted it off in several ways, and DFT relaxed only the highest point of the lowest one or two, with the height of its centre held and springs that keep its bonds from stretching far, which can raise it. A point whose layer then moved by over 0.8 Å is passed over, so the easiest way in may be lower. It lay 3.4 Å from the slab, and at -0.47 eV against the free molecule in rev-vdW-DF2. So no clear barrier over the gas was seen, but the potential may hide one further in.", "rates": {"about": "By transition-state theory, at kT/h over the highest in free energy of the top and the two sides, with no tunnelling, diffusion or count of equivalent paths. Where two fragments meet, a constant is per site, and is to be multiplied by both coverages. The adsorbate's atoms vibrate harmonically on a rigid slab, with imaginary modes and those under 50 cm⁻¹ raised to that, which understates the entropy of what is loosely bound. They leave out the layer's own vibrations and the entropy of its arrangements. The products apart have no energy here, so no rise to them is counted.", "°C": [200, 300, 400], "forward": {"rev-vdW-DF2_zero_point_change_to_the_top_eV": -0.18, "rev-vdW-DF2_prefactor_over_the_top_at_300_°C_per_s": "3.4e+12", "log10_rate_constant_per_s": {"rev-vdW-DF2": [3.4, 5.1, 6.2], "r²SCAN+rVV10": [3.1, 4.8, 6.0], "optB88-vdW": [2.2, 4.1, 5.4], "RPBE": [0.3, 2.5, 4.0], "range": [3.1, 2.6, 2.2], "range_without_RPBE": [1.2, 1.0, 0.8]}}, "from_the_gas": {"about": "Of an ideal gas that is trapped at every collision, and then either leaves or takes this step, on 15 sites a nm². It assumes a free way to where the path begins, which may be a ready hole in the layer, so the real chance may be orders of magnitude lower.", "collisions_per_site_and_s_at_10_Pa": [4700.0, 4300.0, 4000.0], "log10_chance_per_collision_if_the_way_in_is_free": {"rev-vdW-DF2": [0.0, 0.0, 0.0], "r²SCAN+rVV10": [0.0, 0.0, 0.0], "optB88-vdW": [0.0, 0.0, 0.0], "RPBE": [-22.4, -20.0, -18.2], "range": [22.4, 20.0, 18.2], "range_without_RPBE": [0.0, 0.0, 0.0]}}}, "in_rev-vdW-DF2": {"apart": {"Ru(cod)(CO)3*": "Ru to 3 Ru; C to 3 Ru (×3); O to 1 Ru (×2)"}, "along_the_path": {"before": {"eV_against_the_top_on_the_structures_mesh": -0.62, "parting_C12–H13_Å": 1.1, "bonded": "Ru to 2 Ru; C to 3 Ru; C to 2 Ru; O to 1 Ru; C to 1 Ru"}, "top": {"eV_against_the_top_on_the_structures_mesh": 0.0, "parting_C12–H13_Å": 1.64, "bonded": "Ru to 3 Ru; C to 1 Ru (×2); H to 2 Ru; C to 3 Ru; C to 2 Ru; O to 1 Ru"}, "after": {"eV_against_the_top_on_the_structures_mesh": -0.1, "parting_C12–H13_Å": 2.09, "bonded": "Ru to 3 Ru; C to 1 Ru (×2); H to 3 Ru; C to 3 Ru (×2); O to 1 Ru"}}, "at_the_top": {"bonds_to_the_slab_Å": {"Ru1–Ru(s)": [2.74, 2.88, 2.92], "C12–Ru(s)": [2.2], "H13–Ru(s)": [1.78, 1.81], "C22–Ru(s)": [2.05, 2.06, 2.07], "C24–Ru(s)": [2.09, 2.19], "O25–Ru(s)": [2.21], "C26–Ru(s)": [1.92]}, "own_bonds_Å": {"Ru1–C2": 2.17, "Ru1–C4": 2.15, "C2–C4": 1.42, "C4–C6": 1.53, "C6–C9": 1.55, "Ru1–C12": 2.09, "C9–C12": 1.52, "Ru1–C14": 2.17, "C12–C14": 1.42, "C14–C16": 1.52, "C2–C19": 1.51, "C16–C19": 1.54, "Ru1–O23": 2.26, "C22–O23": 1.26, "Ru1–C24": 1.99, "C24–O25": 1.24, "Ru1–C26": 2.35, "C26–O27": 1.19}, "bader_charge_e": -1.41, "bader_charges_e": {"Ru1": 0.74, "C2": -0.11, "C4": -0.1, "C6": 0.05, "C9": 0.05, "C12": -0.25, "C14": -0.12, "C16": 0.04, "C19": 0.06, "C22": 0.42, "O23": -1.11, "C24": 0.5, "O25": -1.09, "C26": 0.69, "O27": -1.14}, "work_function_eV": {"the_layer_alone": 3.21, "with_it": 3.45}, "wavenumbers_cm-1": "45 64 89 98 107 122 135 180 190 201 219 233 238 244 277 284 300 323 335 352 381 385 387 398 407 429 453 476 480 515 519 541 577 669 682 765 790 800 809 850 856 884 913 954 977 984 987 1052 1068 1135 1161 1168 1192 1211 1216 1243 1259 1274 1296 1314 1342 1371 1385 1420 1421 1431 1437 1455 1476 1726 2886 2892 2929 2932 2962 2970 2974 2989 3022 3039 3041", "to_the_nearest_spectators_Å": ["H11–N(l) 2.40", "H15–N(l) 2.50", "H13–N(l) 2.64"], "structure_Å": "Ru1 0.00 0.00 2.40; C2 0.27 -0.01 4.55; H3 1.05 0.73 4.78; C4 -1.02 0.52 4.23; H5 -1.12 1.61 4.27; C6 -2.33 -0.25 4.39; H7 -3.14 0.48 4.55; H8 -2.29 -0.85 5.32; C9 -2.71 -1.14 3.17; H10 -3.18 -2.08 3.50; H11 -3.44 -0.61 2.56; C12 -1.50 -1.45 2.31; H13 -2.06 -2.46 1.13; C14 -0.37 -2.08 2.90; H15 0.29 -2.65 2.23; C16 -0.28 -2.46 4.37; H17 -1.28 -2.61 4.79; H18 0.24 -3.43 4.46; C19 0.50 -1.39 5.14; H20 0.25 -1.40 6.22; H21 1.58 -1.60 5.07; C22 1.29 2.06 1.28; O23 1.23 1.89 2.53; C24 -1.44 1.09 1.57; O25 -2.51 1.53 2.02; C26 2.08 -0.89 1.79; O27 2.71 -0.94 2.80; Ru(s) -1.41 -1.09 0.14; Ru(s) 1.35 -1.05 0.03; Ru(s) -0.10 1.30 -0.02; Ru(s) -2.85 -3.41 -0.15; Ru(s) 2.66 1.35 -0.08; Ru(s) 1.30 3.66 -0.04; Ru(s) -2.76 1.30 -0.17; N(l) -5.37 -0.23 1.18; N(l) -0.08 -4.88 1.17; N(l) -4.01 -4.22 1.27"}}, "notes": ["In RPBE the reactant lies above the free molecule at this structure, so barriers and rates from that state mean little there."], "doubts": ["Some of these results are doubtful; see the notes after them."], "notes_on_the_results": {"doubts": ["On PET-MAD 6 of 56 starts of Ru(cod)(CO)3* broke up, so it may split where it reaches the slab, as most of those starts put it in a ready hole in the layer. Its state is only the lowest that stayed whole.", "Ru(cod)(CO)3* on the clean face has a ligand that touches its Ru only by another atom than the usual C, which is 2.65 Å away.", "Ru(cod)(CO)3* on the clean face has a ligand that touches its Ru only by another atom than the usual C, which is 2.76 Å away.", "On a rigid slab the saddle has no imaginary mode, so its lowest one is left out of the rates."]}, "run_times": ["a search for a fragment's layers with the learned potential PET-MAD (162 atoms): 2,599 s on 16 vCPUs (AMD EPYC).", "anneals by molecular dynamics, and relaxations with a learned potential, and not DFT (124 atoms): 93 s on one shared H100.", "relaxations with a learned potential, and not DFT (124 atoms): 1 s on one shared H100.", "rev-vdW-DF2 relaxation of a slab in our DFT code, 4 runs (124 atoms): 105 to 121 s each on 16 vCPUs (AMD EPYC).", "rev-vdW-DF2 single point on a slab in our DFT code, with a search for lower electronic states, 4 runs (124 to 151 atoms): 83 to 1,520 s each on 16 vCPUs (AMD EPYC).", "a search for a fragment's poses with the learned potential PET-MAD (127 atoms): 1,693 s on 16 vCPUs (Intel Xeon).", "a search for a step's saddles with the learned potential PET-MAD, 2 runs (127 to 151 atoms): 1,864 to 1,979 s each on 16 vCPUs (AMD EPYC).", "a search for a fragment's poses among spectators with the learned potential PET-MAD (151 atoms): 1,841 s on 16 vCPUs (AMD EPYC).", "rev-vdW-DF2 search for a saddle and its ends in our DFT code, with the learned potential PET-MAD choosing the steps (151 atoms): 1,859 s on 16 vCPUs (AMD EPYC).", "r²SCAN+rVV10 single point on a slab in our DFT code, with a search for lower electronic states, 2 runs (124 to 151 atoms): 439 to 497 s each on 16 vCPUs (AMD EPYC, Intel Xeon).", "optB88-vdW single point on a slab in our DFT code, with a search for lower electronic states, 2 runs (124 to 151 atoms): 119 to 150 s each on 16 vCPUs (AMD EPYC).", "RPBE single point on a slab in our DFT code, with a search for lower electronic states, 2 runs (124 to 151 atoms): 127 to 235 s each on 16 vCPUs (AMD EPYC, Intel Xeon).", "rev-vdW-DF2 force constants of an adsorbate by finite differences in our DFT code, 5 runs (151 atoms): 1,022 to 2,547 s each on 16 vCPUs (AMD EPYC, Intel Xeon)."]}